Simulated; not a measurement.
{"formula": "TaNb15", "space_group": "Cmmm", "property": "vacancy", "of": {"defect": "Ta vacancy", "charge": 0}, "method": {"name": "r²SCAN supercell, relaxed in a fixed cell", "program": "dft", "known_error": "In 25 pure metals the vacancy's energy was 0.3 eV from the measured one on average and up to 1.1 eV off; no alloy or metallic compound was checked, and of magnetic compounds only two oxides, whose O vacancies were 0.3 and 0.9 eV too high."}, "notes": ["It is in a supercell of 48 atoms that repeats every 9.3 Å.", "In the compound the chemical potential of Ta is at most its element's, and wherever it is lower, the vacancy costs less by as much.", "The values leave out spin–orbit coupling."], "values": {"formation_energy_with_its_atom_put_in_its_element_eV": 2.72, "the_same_with_no_atom_moved_eV": 3.13, "element_as": "bcc Ta (space group Im-3m)", "change_of_net_moment_muB": 0.0}, "structure": {"cell": {"a": 6.61, "b": 9.327, "c": 9.354}, "sites": [["Ta", "2a", 0, 0, 0], ["Nb", "2b", 0.5, 0, 0], ["Nb", "2c", 0.5, 0, 0.5], ["Nb", "2d", 0, 0, 0.5], ["Nb", "4e", 0.25, 0.25, 0], ["Nb", "4f", 0.25, 0.25, 0.5], ["Nb", "8n", 0, 0.2483, 0.2481], ["Nb", "8o", 0.2514, 0, 0.2512]], "relaxed_in": "r²SCAN", "starting_structure": "a guess, made by putting other elements into another crystal's structure, and relaxing or resizing it with learned potentials"}, "ground_state": {"method": "r²SCAN", "program": "dft", "energy_above_hull_meV_per_atom": 1, "magnetic_order": "none"}, "notes_on_the_results": {"notes": ["Relaxing moves the nearest atoms: 14 Nb by between 0.15 Å inwards and 0.11 Å outwards.", "A learned potential (PET-OMat) gave DFT its first guess, and found no other low minimum by pushing the atoms around this vacancy."]}, "run_times": {"this_property": ["The learned potential PET-OMat, relaxations of a supercell with a vacancy (47 atoms, 1 defect position): 18 s on 16 vCPUs (Intel Xeon).", "r²SCAN relaxation in a fixed cell, 2 runs (3×3×3 k-mesh): 21 s (48 atoms, 5 steps) and 40 s (47 atoms, 6 steps) on 16 vCPUs.", "r²SCAN single point, 5 runs: from 10 s (16 atoms, 486 k-points) to 79 s (47 atoms, 162 k-points) on 16 vCPUs, summing to 2.4 min.", "r²SCAN single point (16 atoms, 81 k-points): 17 s on 4 vCPUs (Intel Xeon).", "Together these used 61 vCPU-minutes.", "Its runs, timed or not, include those on the perfect crystal, but not any shared ones behind its element's energy."]}}